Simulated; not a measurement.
{"formula": "CuScTeO6", "space_group": "P4_2nm", "property": "effective masses", "method": {"name": "r²SCAN without spin–orbit coupling or phonons, as the bare bands' conductivity masses, averaged over each edge's carriers at 300 K", "program": "The DFT code and BoltzTraP2 26.3.1"}, "notes": ["A carrier's mass is the harmonic mean over directions.", "The distance to the next band is the least at one k-point, among the states within 0.1 eV of the edge.", "The masses are averaged over magnetic domains.", "The moments are held in their order, which a real crystal may have lost at 300 K. Another order, even of nearly the same energy, can halve or double a heavy mass.", "The remaining notes are on the crystal's structure and ground state.", "r²SCAN can choose the wrong magnetic order, or give one to a crystal that really has none."], "caution": "Some of these results are doubtful; see the notes after them.", "values": {"electron_mass_mₑ": 11, "electron_masses_by_direction_mₑ": {"in the ab plane": 9.4, "along c": 16}, "electron_density_of_states_mass_mₑ": 13, "effective_density_of_conduction_states_at_300_K_per_cm3": 1.2e+21, "distance_to_the_next_conduction_band_of_its_spin_eV": 0.0, "hole_mass_mₑ": 1.9, "hole_masses_by_direction_mₑ": {"in the ab plane": 1.8, "along c": 2.1}, "hole_density_of_states_mass_mₑ": 1.9, "effective_density_of_valence_states_at_300_K_per_cm3": 6.3e+19, "distance_to_the_next_valence_band_of_its_spin_eV": 0.29}, "structure": {"cell": {"a": 4.656, "c": 9.206}, "sites": [["Cu", "2a", 0, 0, 0], ["Sc", "2a", 0, 0, 0.3285], ["Te", "2a", 0, 0, 0.665], ["O", "4c", 0.1846, 0.1846, 0.8277], ["O", "4c", 0.196, 0.196, 0.5097], ["O", "4c", 0.2061, 0.2061, 0.1616]], "relaxed_in": "r²SCAN", "starting_structure": "a calculated one from the Alexandria database"}, "ground_state": {"method": "r²SCAN", "program": "dft", "energy_above_hull_meV_per_atom": 54, "magnetic_order": "antiferromagnetic"}, "notes_on_the_results": {"notes": ["The gap of these bands, 0.70 eV, is well under HSE06's, 1.95, but HSE06 can overstate the gaps of such compounds, so either may be the nearer.", "The magnetic cell is twice as large as the crystal's primitive cell. That folds the bands, so the next band can be the same one, brought from another wavevector.", "The remaining notes are on the crystal's structure and ground state.", "Without a U, the gap in r²SCAN of a compound with moments on an open d shell can be several times too narrow."], "on_the_method": {"known_error": "We have no test on magnets or on bands as narrow as its electrons', whose masses depend strongly on the functional, and whose real carriers often hop as small polarons."}}, "run_times": {"this_property": ["r²SCAN single point with band energies, 8 runs (36 atoms, 90 k-points, spin-polarised): from 51 s (bands at 1 k-point) to 4.4 min (bands at 283 k-points) on 16 vCPUs (AMD EPYC), summing to 23 min.", "BoltzTraP2, band interpolation and Boltzmann transport (36 atoms, 16 bands, 436 irreducible k-points): 7 s on 4 vCPUs (AMD EPYC).", "Together these used 6.2 vCPU-hours."]}}